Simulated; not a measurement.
{"formula": "NaCaMnO4", "space_group": "Cmcm", "property": "band gap", "method": {"name": "HSE06, without phonons or spin–orbit coupling", "program": "dft", "known_error": "In our tests on 44 magnetic insulators of 3d metals, HSE06 missed the measured gap, mostly an edge of absorption, by 0.7 eV on average, and was usually too wide."}, "notes": ["HSE06's band edges were sought on its k-mesh, at points where the ground state's bands lie at or near their edges, and where its own levels pointed to a narrower gap. So a place that symmetry doesn't fix is usually taken from those bands, and is only rough.", "Excitations within a partly filled d shell can absorb light far below this gap.", "Coordinates of k are in the reciprocal axes of the conventional cell.", "The remaining notes are on the crystal's structure and ground state.", "r²SCAN+U can choose the wrong magnetic order, or give one to a crystal that really has none."], "structure": {"cell": {"a": 5.791, "b": 9.189, "c": 7.15}, "sites": [["Na", "4c", 0, 0.3206, 0.25], ["Ca", "4a", 0, 0, 0], ["Mn", "4c", 0, 0.6478, 0.25], ["O", "8f", 0, 0.2477, 0.5599], ["O", "8g", 0.2393, 0.5374, 0.25]], "relaxed_in": "r²SCAN+U (U = 1.7 eV on Mn)", "starting_structure": "a calculated one from the Open Quantum Materials Database"}, "values": {"band_gap_eV": 3.58, "gap_type": "indirect", "valence_top_at": "zone-boundary point k = (0, 0, 0.5)", "conduction_bottom_at": "zone-boundary point k = (0.5, 0.5, 0)", "least_direct_gap_eV": 3.75, "least_direct_gap_at": "near k = (0.42, 0, 0)", "sizes_of_the_largest_moments_within_atomic_spheres_μB": {"Mn": 1.53}}, "ground_state": {"method": "r²SCAN+U", "program": "dft", "energy_above_hull_meV_per_atom": 36, "band_gap_eV": 2.18, "magnetic_order": "antiferromagnetic"}, "run_times": {"this_property": ["HSE06 single point with band energies (14 atoms, 48 k-points, bands at 6 k-points, spin-polarised): 81 s on 16 vCPUs (AMD EPYC)."]}}